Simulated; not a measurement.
{"formula": "MgAlBO4", "space_group": "Pnma", "property": "surface energy and band edges", "of": {"face": "(1 2 1)", "termination": "O (out of Mg2BO3), with half a plane of O at 0.69 Å, 3 O at 1.11 Å, Mg2BO2 (out of Mg2BO3) at 1.40 Å and Al4B2O2 at 1.86 Å beneath it as cut"}, "method": {"name": "r²SCAN on a slab, with HSE06 for the band edges that are marked so", "program": "dft", "known_error": "In our tests on ten faces, ionisation energies were on average 0.4 eV off in HSE06 and 0.8 in r²SCAN, and up to 1.1 and 1.7 too low (MgO), and seven faces' affinities 0.3 and 0.4 eV off on average, and up to 0.9 and 1.2; the surface energy is untested."}, "notes": ["The band edges are the crystal's own, and leave out the face's states in the gap.", "The cut isn't flat, but goes round some atoms.", "The cut breaks 13.3 Mg–O (2.04 to 2.20 Å) and 11.4 Al–O (1.85 to 1.98 Å) bonds per nm², for the two new faces together.", "The slab is bare and stoichiometric. A learned potential (PET-OMat) chose its cut and starting positions, from which r²SCAN relaxed it, with its middle held. A reconstruction may have been missed.", "The remaining notes are on the crystal's structure and ground state.", "The gap in r²SCAN is typically 20 to 30% too narrow, by our tests."], "caution": "Some of these results are doubtful; see the notes after them.", "structure": {"cell": {"a": 9.867, "b": 5.673, "c": 4.325}, "sites": [["Mg", "4c", 0.2243, 0.25, 0.4858], ["Al", "4a", 0, 0, 0], ["B", "4c", 0.4128, 0.25, 0.9086], ["O", "4c", 0.056, 0.25, 0.756], ["O", "4c", 0.4193, 0.25, 0.2404], ["O", "8d", 0.1489, 0.5387, 0.2649]], "relaxed_in": "r²SCAN", "starting_structure": "a measured one from the Crystallography Open Database", "slab": {"atoms": 224, "thickness_A": 18.5, "surface_cell": {"a": 10.34, "b": 10.77, "gamma": 70.4}}}, "values": {"surface_energy_J_per_m2": 1.64, "ionisation_energy_eV": 8.22, "electron_affinity_eV": 1.06, "ionisation_energy_hse06_eV": 9.06, "electron_affinity_hse06_eV": 0.8, "gap_at_face_eV": 4.43, "filled_surface_states_above_valence_top_eV": 1.6, "empty_surface_states_below_conduction_bottom_eV": 1.13, "tensile_surface_stress_averaged_over_directions_N_per_m": 0.0, "outer_atoms_move_out_from_slab_middle_A": {"O": -2.19}}, "ground_state": {"method": "r²SCAN", "program": "dft", "energy_above_hull_meV_per_atom": 0, "magnetic_order": "none"}, "notes_on_the_results": {"notes": ["Relaxing moves O atoms by up to 2.8 Å, so the values are of a face that has rearranged, and may no longer end as it was cut.", "The gap is wider than any in our tests, so the band edges may be off by more than in those.", "Another cut of this face gives 1.64 J/m²."]}, "run_times": {"this_property": ["The learned potential PET-OMat, first guess at the structure, which DFT may not use (28 atoms): 13 s on 4 vCPUs (AMD EPYC).", "The learned potential PET-OMat, screening and relaxations of candidate slabs, 5 runs: from 10 s (at most 128 atoms) to 9.0 min (at most 128 atoms, 12 faces) on 16 vCPUs, summing to 19 min.", "r²SCAN relaxation in a fixed cell (56 atoms, 12 k-points, cell with vacuum, 6 steps): 60 s on 4 vCPUs (Intel Xeon 6975P-C).", "r²SCAN relaxation in a fixed cell, 7 runs (cell with vacuum): from 25 s (84 atoms, 12 k-points, 4 steps) to 4.2 min (224 atoms, 4 k-points, 8 steps) on 16 vCPUs (Intel Xeon), summing to 12 min.", "r²SCAN single point, 5 runs: from 11 s (28 atoms, 60 k-points) to 41 s (56 atoms, 20 k-points, cell with vacuum) on 4 vCPUs, summing to 1.9 min.", "r²SCAN single point, 10 runs (cell with vacuum): from 36 s (84 atoms, 10 k-points) to 1.7 min (140 atoms, 10 k-points) on 16 vCPUs (Intel Xeon), summing to 9.6 min.", "r²SCAN single point with band energies, 4 runs (cell with vacuum): from 95 s (84 atoms, 20 k-points, bands at 33 k-points) to 3.4 min (224 atoms, 4 k-points, bands at 14 k-points) on 16 vCPUs, summing to 9.9 min.", "r²SCAN single point with band energies, 2 runs (28 atoms, bands at 1 k-point): 11 s (30 k-points) and 13 s (32 k-points) on 4 vCPUs (Intel Xeon).", "HSE06 single point with band energies (28 atoms, 30 k-points, bands at 3 k-points): 28 s on 16 vCPUs (Intel Xeon).", "HSE06 single point, 4 runs (cell with vacuum): from 64 s (84 atoms, 6 k-points) to 7.7 min (140 atoms, 4 k-points) on 16 vCPUs, summing to 15 min.", "Together these used 18 vCPU-hours.", "These runs were for 4 cuts of its faces together."]}}